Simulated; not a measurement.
{"formula": "Ni2Pt2GeSi", "space_group": "P4mm", "property": "orbital make-up of the electronic states", "method": {"name": "r²SCAN, with Löwdin's projections of the states", "program": "our DFT code", "known_error": "In our tests on 61 crystals, our DFT code and VASP agreed within 0.05 eV on a centre and 1 point on a share nine times in ten, but another choice of orbitals often changes a share by 10 to 60% of itself, and typically moves a centre by 0.1 eV, or by 0.3 for an early metal's d and 0.7 for a metal's p."}, "notes": ["Our DFT code projects the states on free atoms' orbitals, made orthogonal by Löwdin's method, and our own script averages over energy, so counts and shares are approximate.", "A shell's centre is the mean energy of the middle 80% of its filled states, over all its element's atoms, and its marks are the means around their 10% and 90% points. Its count includes its share of the bonds, so a formally empty shell has one too.", "Energies are from the Fermi level, and states are counted down to −12 eV, or −17 for Ge 4s, Ge 4p and Si 3p. A shell may have gaps between its marks, so its centre is a mean and needn't be a level. Weight in a distant band can pull a mark far out, and the centre too.", "Densities of states are of both spins, and are converged to about 5%, except beside narrow peaks and in dips. Those at the Fermi level are averaged over about 0.1 eV, so beside a steep edge they take in its tail.", "The rest of the states lies in shells that aren't named, such as most elements' outer s, or in no orbital, as between the atoms. Most metals' empty p shells aren't projected on, so their neighbours' counts and shares take in part of that weight.", "These states are calculated without spin–orbit coupling, which would split Pt 5d."], "structure": {"cell": {"a": 3.592, "c": 6.096}, "sites": [["Ni", "2c", 0.5, 0, 0], ["Pt", "1a", 0, 0, 0.3446], ["Pt", "1b", 0.5, 0.5, 0.6205], ["Ge", "1a", 0, 0, 0.7462], ["Si", "1b", 0.5, 0.5, 0.2356]], "relaxed_in": "r²SCAN", "starting_structure": "a calculated one from the Open Quantum Materials Database"}, "values": {"filled_shells": {"Ni 3d": {"electrons_per_atom": 8.9, "centre_eV": -2.53, "lower_mark_eV": -4.7, "upper_mark_eV": -1.3}, "Pt 5d": {"electrons_per_atom": 9.0, "centre_eV": -4.26, "lower_mark_eV": -6.6, "upper_mark_eV": -2.0}, "Ge 4s": {"electrons_per_atom": 1.4, "centre_eV": -10.44, "lower_mark_eV": -12.2, "upper_mark_eV": -4.1}, "Ge 4p": {"electrons_per_atom": 3.0, "centre_eV": -5.28, "lower_mark_eV": -7.9, "upper_mark_eV": -1.9}, "Si 3p": {"electrons_per_atom": 2.9, "centre_eV": -5.49, "lower_mark_eV": -7.9, "upper_mark_eV": -2.0}}, "states_at_the_fermi_level_per_eV_per_atom": 0.11, "mean_states_per_eV_per_atom_in_ranges_from_the_fermi_level": {"−1.5 to 0 eV": 0.48, "−0.3 to 0 eV": 0.11, "0 to 0.3 eV": 0.13, "0 to 1.5 eV": 0.4}, "shares_at_the_fermi_level_percent": {"Ni 3d": 40, "Pt 5d": 16, "Ge 4p": 15, "Si 3p": 15, "Ge 4s": 4, "the rest": 10}, "states_at_the_fermi_level_per_eV_per_atom_of_its_element": {"Ni 3d": 0.14, "Pt 5d": 0.056, "Ge 4s": 0.028, "Ge 4p": 0.1, "Si 3p": 0.1}}, "ground_state": {"method": "r²SCAN", "program": "our DFT code", "energy_above_hull_meV_per_atom": 5, "magnetic_order": "none"}, "notes_on_the_results": {"notes": ["Within 1.5 eV of the Fermi level the density of states, per eV and atom and averaged over about 0.1 eV, is highest (1.68) at the lower end of that range. Within 1.5 eV of the Fermi level it is lowest (0.10) at −0.25 eV."]}, "run_times": {"this_property": ["Our DFT code, r²SCAN single point with density of states (6 atoms, 600 k-points, 3,564-point k-mesh for the density of states): 60 s on 4 vCPUs (AMD EPYC)."]}}